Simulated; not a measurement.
{"formula": "Zr2PtAl", "space_group": "Amm2", "property": "electric field gradients and quadrupole couplings", "method": {"name": "r²SCAN", "program": "dft", "known_error": "These runs use's own PAW data, which differ from the ground state's."}, "notes": ["The gradients are for atoms at rest. Vzz is the tensor's principal value of largest size. A coupling is the size of eQVzz/h, for the isotope's tabulated quadrupole moment Q (Stone, IAEA, INDC(NDS)-0833, 2021). A site's number counts its element's sites in the structure's order.", "Spin–orbit coupling is left out, which can move the gradients at and beside Pt. In our tests it moved some heavy elements' by next to nothing, and Bi's in Bi₂Se₃ by over half.", "We haven't compared a gradient at Pt with measurement, so the known error doesn't cover it."], "caution": "Some of these results are doubtful; see the notes after them.", "structure": {"cell": {"a": 4.204, "b": 3.508, "c": 10.539}, "sites": [["Zr", "2a", 0, 0, 0], ["Zr", "2b", 0.5, 0, 0.3017], ["Pt", "2a", 0, 0, 0.7271], ["Al", "2b", 0.5, 0, 0.5756]], "relaxed_in": "r²SCAN", "starting_structure": "a calculated one from the Alexandria database"}, "values": {"sites": {"Zr1": {"Vzz_1e21_V_per_m2": 5.67, "asymmetry": 0.53, "isotope": "91Zr", "quadrupole_coupling_size_MHz": 24.1, "highest_NQR_line_MHz": 6.9}, "Zr2": {"Vzz_1e21_V_per_m2": 1.5, "asymmetry": 0.04, "isotope": "91Zr", "quadrupole_coupling_size_MHz": 6.4, "highest_NQR_line_MHz": 1.92}, "Pt": {"Vzz_1e21_V_per_m2": 32.5, "asymmetry": 0.09, "Vzz_axis": "along b"}, "Al": {"Vzz_1e21_V_per_m2": 2.4, "asymmetry": 0.24, "isotope": "27Al", "quadrupole_coupling_size_MHz": 8.52, "highest_NQR_line_MHz": 2.53}}}, "ground_state": {"method": "r²SCAN", "program": "dft", "energy_above_hull_meV_per_atom": 95, "magnetic_order": "none"}, "notes_on_the_results": {"notes": ["By Löwdin's projections in the DFT code, Pt's d orbitals hold 8.89 electrons, and dxy + dx²−y² − (dxz + dyz)/2 − dz² is −0.08, with z along the axis of Vzz. These counts move charge from anions to cations, so they compare only between sites with like neighbours, and to about 0.03 electron. A positive imbalance makes Vzz more positive, but uneven p orbitals, which aren't counted, often outweigh it.", "The gradient at Pt is what is left of large parts that cancel.", "At Zr1, Zr2 and Al, a coarser mesh of k-points may change the gradient by up to a quarter, or by 0.04 × 10²¹ V/m² where it is small."]}, "run_times": {"this_property": ["r²SCAN single point with electric field gradients (4 atoms, 13,056 k-points): 3.0 min on 4 vCPUs (Intel Xeon).", "r²SCAN single point with electric field gradients on a coarser k-mesh as a check (4 atoms, 4,992 k-points): 3.3 min on 4 vCPUs (Intel Xeon).", "r²SCAN single point (4 atoms, 2,700 k-points): 69 s on 4 vCPUs (Intel Xeon).", "Together these used 30 vCPU-minutes."]}}